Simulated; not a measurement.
{"property": "core-level binding energies and their shifts (XPS)", "surface": "bare Ni(111)", "species": "What this step leaves on the surface.", "step": "Dissociative adsorption, on bare Ni(111): N₂H₄ dissociates at a bond to H", "equation": "N₂H₄ → NHNH₂* + H*", "notation": "A star marks what is bound to the surface.", "molecules": ["N₂H₄, hydrazine"], "structure_from": "r²SCAN+rVV10 in our DFT code relaxed it, after a search with a learned potential. In that functional the step's energy is -2.00 eV, where a negative one is downhill. That doesn't show that the step occurs, and the product may have lower forms.", "series": ["Core levels after a step on several surfaces: N₂H₄ dissociates at a bond to H, changing the surface", "Core levels after a step on bare Ni(111): HY dissociates at a bond to H, changing the molecule HY"], "slab": "The slab was cut from the bulk crystal, with 4 atomic layers. The lowest 2 are held at the bulk's places. Here its cell has 64 Ni, 2 N and 4 H in all, on 0.83 nm², which makes 1.20 of the added species per nm².", "definition": "A binding energy is the energy that takes one electron out of that atom's core shell, with the other electrons relaxed and the nuclei held, as in the main line of an X-ray photoelectron spectrum (XPS). It counts from the Fermi level. For a shift from a gas, the clean face's work function is added. A shift is this line less the other, so that a positive one is a higher binding energy. Its initial-state part is the change in the depth of the shell's Kohn–Sham level without a hole, and its final-state part is the rest, which is negative where the hole is better screened. Satellites, multiplets and vibrations are left out.", "method": "Plane-wave PAW DFT in VASP 6.6.1, in r²SCAN, RPBE and PBEsol, all on that one structure, with a cutoff of 450 eV, real-space projectors, Gaussian smearing of 0.15 eV, a shifted 3×3 mesh, and the Coulomb kernel cut off across the vacuum. The PAW files are Ni, N_GW and H. Each energy is the difference of two self-consistent total energies, with and without the hole (ΔSCF). The hole is spherical and has no spin, and the rest of the core is frozen. The runs are spin-polarised, with a free moment. The electron goes to the Fermi level. Our own classical correction, for a charge and its mirror image with the calculated dipole, takes out the repulsion of the hole's periodic images. Charges are Bader's, from critic2, and count the hole's own. They're only a rough guide to a shift, since a hole makes its atom's basin swell, and the border between two atoms of one element moves easily. So a species' gain of Bader electrons overstates what the hole draws from the slab, most of all where its atom is bonded to the surface. A bond here is a distance within about 0.4 Å of the sum of two covalent radii.", "scale": "The calculation gives only differences, so each functional is made to match one measured line of each element, which no shift depends on: N 1s at 405.52 eV in NH3 gas (as given by Jana and Herbert, 2023); Ni 2p3/2 at 852.8 eV from the Fermi level in NiAl (as given by Hsu et al., 1988).", "known_errors": "Our lab check was on faces of metals, clean and with atoms or small molecules. r²SCAN missed 19 measured shifts of the substrate's own top atoms by 0.07 eV on average, or 20% of their mean size (RPBE by 0.06 eV and PBEsol by 0.06 eV), and by 0.1 at most, and had the right sign in 15 of the 15 of 0.2 eV or more. It missed 34 binding energies by 0.20 eV on average, or 0.05% (RPBE by 0.26 eV and PBEsol by 0.27 eV), and by 0.7 at most. In a change of those from one species or surface to another it missed by 0.29 eV, or 23% of the changes' mean size. That met our own marks. The scale of Ni is set in a metallic crystal, and carries over to other materials less well. On such scales r²SCAN's binding energies of gases were off from measurements by -0.1 to +0.1 eV for Sn, -1.2 to -0.3 eV for Ti, -1.1 to -0.3 eV for Cr, +0.3 to +0.4 eV for Fe and +0.2 to +0.9 eV for Co (at most 0.3%), and no other element was tested. A distance between such a line and another element's has that error too, and shifts between like compounds should be surer. On the molecules by which we chose the PAW files, r²SCAN's shifts differed on average from those of all-electron PySCF, whose whole core relaxes, by 0.04 eV for N (1%; 8 molecules; 0.02 eV in the final-state part alone) and 0.08 eV for Ni (8%; 3 molecules; 0.23 eV in the final-state part alone). In tests on Al, Cu or Ru, a line moved by 0.02 eV on average and 0.07 at most with the holes twice as far apart, at the same coverage (6 holes, in PBEsol); by 0.01 eV on average and 0.02 at most with a finer k-mesh (6 holes, in PBEsol); by 0.04 eV on average and 0.14 at most with a cutoff of 600 eV and exact projectors (6 holes, in r²SCAN). At the top of a tall species the holes' distance moved one by 0.11 eV. No thicker slab of a metal was tested. No shift of a surface species from a free molecule was checked against measurements, and such a one also has the error of the face's vacuum level. The lines are for this coverage, and include the field of the species in the other cells. In three PBEsol tests outside metals, a quarter of the coverage moved a line by 0.14 to 0.37 eV, or 14 to 27% of the species' change to the vacuum level. A line also depends on its structure: bonds 0.02 Å shorter moved one molecule's Hf 4f by 0.22 eV.", "substrate": {"about": "Its own lines are of a hole in a supercell of 27 atoms of the bulk crystal, at the slab's calculated lattice. The scales' crystals have lattices of their own, so even a pure metal's line can differ a little from the one that sets its scale.", "binding_energy_eV": {"Ni 2p3/2": {"r²SCAN": 852.14, "RPBE": 852.08, "PBEsol": 852.1}}, "clean_face's_work_function_eV": {"r²SCAN": 4.94, "RPBE": 4.91, "PBEsol": 5.32}, "work_function_with_the_species_in_r²SCAN_eV": 3.79}, "lines": [{"line": "N 1s", "atom": "N1", "which_is": "N in H3N2, bonded to H and N, and to 2 Ni of the surface", "atoms_like_it_with_itself": 1, "bond_lengths_ang": {"H": [1.02], "N": [1.45], "surface Ni": [1.92, 1.95]}, "height_over_the_clean_face's_outermost_heavy_atom_ang": 1.6, "binding_energy_eV": {"r²SCAN": 398.92, "RPBE": 398.96, "PBEsol": 399.08}, "shifts": [{"from": "free N2H4's N bonded to 2 H and N", "eV": {"r²SCAN": -2.1, "RPBE": -2.07, "PBEsol": -1.6}, "initial-state_part_in_r²SCAN_eV": 2.04, "final-state_part_in_r²SCAN_eV": -4.14}], "in_r²SCAN": {"bader_charge_without_and_with_the_hole_e": [-0.79, -0.85], "species'_gain_of_bader_electrons_with_the_hole": 0.63, "correction_for_the_hole's_images_already_included_eV": -0.01}}, {"line": "N 1s", "atom": "N2", "which_is": "N in H3N2, bonded to 2 H and N, and to Ni of the surface", "atoms_like_it_with_itself": 1, "bond_lengths_ang": {"H": [1.02, 1.02], "N": [1.45], "surface Ni": [1.99]}, "height_over_the_clean_face's_outermost_heavy_atom_ang": 2.0, "binding_energy_eV": {"r²SCAN": 400.35, "RPBE": 400.32, "PBEsol": 400.35}, "shifts": [{"from": "free N2H4's N bonded to 2 H and N", "eV": {"r²SCAN": -0.67, "RPBE": -0.7, "PBEsol": -0.33}, "initial-state_part_in_r²SCAN_eV": 2.89, "final-state_part_in_r²SCAN_eV": -3.56}], "in_r²SCAN": {"bader_charge_without_and_with_the_hole_e": [-0.82, -0.97], "species'_gain_of_bader_electrons_with_the_hole": 0.59, "correction_for_the_hole's_images_already_included_eV": -0.02}}, {"line": "Ni 2p3/2", "atom": "Ni3", "which_is": "surface Ni bonded to H and 9 Ni, and to N of the species", "atoms_like_it_with_itself": 1, "bond_lengths_ang": {"H": [1.71], "Ni": "2.44 to 2.57", "species N": [1.95]}, "height_over_the_clean_face's_outermost_heavy_atom_ang": 0.2, "doubt": "The atom has a moment, so its measured line is split by the hole's spin, and this is only about the mean of those parts.", "binding_energy_eV": {"r²SCAN": 852.31, "RPBE": 852.22, "PBEsol": 852.24}, "shifts": [{"from": "the substrate's own line", "eV": {"r²SCAN": 0.17, "RPBE": 0.14, "PBEsol": 0.14}, "initial-state_part_in_r²SCAN_eV": -0.11, "final-state_part_in_r²SCAN_eV": 0.28}], "in_r²SCAN": {"bader_charge_without_and_with_the_hole_e": [0.23, 0.34], "moment_without_and_with_the_hole_muB": [0.66, -0.01], "correction_for_the_hole's_images_already_included_eV": 0.0}}, {"line": "Ni 2p3/2", "atom": "Ni4", "which_is": "surface Ni bonded to H and 9 Ni", "atoms_like_it_with_itself": 2, "bond_lengths_ang": {"H": [1.69], "Ni": "2.40 to 2.48"}, "height_over_the_clean_face's_outermost_heavy_atom_ang": 0.0, "doubt": "The atom has a moment, so its measured line is split by the hole's spin, and this is only about the mean of those parts.", "binding_energy_eV": {"r²SCAN": 851.95, "RPBE": 851.89, "PBEsol": 851.9}, "shifts": [{"from": "the substrate's own line", "eV": {"r²SCAN": -0.19, "RPBE": -0.19, "PBEsol": -0.2}, "initial-state_part_in_r²SCAN_eV": -0.38, "final-state_part_in_r²SCAN_eV": 0.19}], "in_r²SCAN": {"bader_charge_without_and_with_the_hole_e": [0.02, 0.18], "moment_without_and_with_the_hole_muB": [0.61, -0.03], "correction_for_the_hole's_images_already_included_eV": 0.0}}, {"line": "Ni 2p3/2", "atom": "Ni5", "which_is": "surface Ni bonded to 9 Ni, and to N of the species", "atoms_like_it_with_itself": 2, "bond_lengths_ang": {"Ni": "2.40 to 2.57", "species N": [1.99]}, "height_over_the_clean_face's_outermost_heavy_atom_ang": 0.1, "doubt": "The atom has a moment, so its measured line is split by the hole's spin, and this is only about the mean of those parts.", "binding_energy_eV": {"r²SCAN": 852.17, "RPBE": 852.05, "PBEsol": 852.07}, "shifts": [{"from": "the substrate's own line", "eV": {"r²SCAN": 0.03, "RPBE": -0.03, "PBEsol": -0.03}, "initial-state_part_in_r²SCAN_eV": -0.12, "final-state_part_in_r²SCAN_eV": 0.15}], "in_r²SCAN": {"bader_charge_without_and_with_the_hole_e": [0.17, 0.28], "moment_without_and_with_the_hole_muB": [0.77, -0.03], "correction_for_the_hole's_images_already_included_eV": 0.0}}], "agreement_of_the_functionals": {"shifts_whose_sign_they_agree_on": 4, "shifts_whose_sign_they_disagree_on": 0, "other_shifts_within_0.1_eV_of_zero_in_one_or_more": 1, "their_mean_span": "0.20 eV, or 31% of the shifts' mean size"}, "clean_face's_top_atoms'_binding_energies_in_r²SCAN_eV": ["Ni bonded to 9 Ni, 0.0 Å deep: 851.83", "Ni bonded to 12 Ni, 2.0 Å deep: 852.06"], "structure": {"about": "In Å, with z along the outward normal. The atoms with lines are numbered, and the rest of the species and the slab's nearest atoms follow.", "cell_ang": [[9.801, 0.0, 0.0], [-4.901, 8.488, 0.0], [0.0, 0.0, 19.0]], "atoms": ["N1 0.00 0.00 0.00", "N2 1.22 0.68 0.39", "Ni3 0.43 -1.25 -1.43", "Ni4 4.13 5.11 -1.56", "Ni5 1.77 0.94 -1.50", "H -0.53 -0.30 0.81", "H 1.82 0.07 0.94", "H 1.02 1.53 0.92", "H 5.37 5.73 -0.60", "Ni -0.80 0.88 -1.50", "Ni 2.93 3.04 -1.60", "Ni 4.17 0.89 -1.60", "Ni 2.91 1.59 -3.55", "Ni 5.37 5.86 -3.54", "Ni 4.15 3.73 -3.58", "Ni 2.93 5.84 -3.58", "Ni 1.69 5.13 -1.59", "Ni 5.37 3.00 -1.60", "Ni 1.70 -3.36 -1.56", "Ni 2.84 7.23 -1.62", "Ni 0.47 3.05 -1.61", "Ni 2.96 -1.24 -1.61", "Ni 1.68 -0.52 -3.53", "Ni 0.47 1.59 -3.55", "Ni -0.74 -0.52 -3.55", "Ni 1.69 3.71 -3.58", "Ni 4.13 -0.52 -3.57", "Ni 6.60 3.73 -3.58", "Ni 2.91 -2.64 -3.57"]}, "run_times": ["the ground state of a slab in VASP, in PBEsol and then RPBE and then r²SCAN (70 atoms): 6,220 s on 16 vCPUs (AMD EPYC).", "a core hole of a slab in VASP, in PBEsol and then RPBE and then r²SCAN, 5 runs (70 atoms): 4,588 to 11,006 s each on 16 vCPUs (AMD EPYC, Intel Xeon)."]}